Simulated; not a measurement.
{"series": "Ions by the loss of Et from GeMeₙEt, in the gas", "what_changes": "the number of Me ligands, n", "about": "These values are gathered from the members' own records, and the series may have further members that aren't given here. A pair of members is compared in the methods that have both. The methods disagree on it if two put it in opposite orders, each by more than any stated margin, and it's otherwise too close to tell if one is within that margin. Signs are counted likewise. A percentage is null where the mean size is within the margin. Agreement between methods doesn't show that they're right.", "quantities": [{"quantity": "the threshold at 0 K of dissociative attachment, with the electron on what is lost, in eV", "methods_and_checks": ["A threshold is the least energy that an electron has to bring for the parts at rest, with no barrier or resonance calculated, and a negative one means that the step gives out energy. Single points in PySCF, in a triple-zeta basis with diffuse functions (quadruple zeta for CCSD(T)), on ωB97X-D3(BJ) structures, with a shared spin–orbit shift and, unless the value is vertical, zero-point energy. A member may never have been made. Each ion has the lowest form that any start reached. Other isomers weren't searched for, and may lie lower. Thresholds of attachment aren't checked against measurements."], "members": [{"member": "e⁻ + GeEt → Ge + C2H5⁻", "note": "One determinant may give only part of the spin–orbit lowering of the free Ge, so thresholds that produce it may be too high.", "ωB97M-V": 2.67, "PBE0-D3(BJ)": 2.79, "r²SCAN-D4": 2.74, "B2GP-PLYP-D3(BJ)": 2.76, "CCSD(T)": 2.64}, {"member": "e⁻ + GeMeEt → GeMe + C2H5⁻", "ωB97M-V": 2.79, "PBE0-D3(BJ)": 2.87, "r²SCAN-D4": 2.78, "B2GP-PLYP-D3(BJ)": 2.88, "CCSD(T)": 2.82}, {"member": "e⁻ + GeMe2Et → GeMe2 + C2H5⁻", "note": "GeMe2 keeps 1 imaginary mode, of up to 65i cm⁻¹, which pushing the atoms that way didn't remove.", "ωB97M-V": 2.08, "PBE0-D3(BJ)": 2.32, "r²SCAN-D4": 2.31, "B2GP-PLYP-D3(BJ)": 2.24, "CCSD(T)": 2.15}, {"member": "e⁻ + GeMe3Et → GeMe3 + C2H5⁻", "ωB97M-V": 3.51, "PBE0-D3(BJ)": 3.54, "r²SCAN-D4": 3.41, "B2GP-PLYP-D3(BJ)": 3.59, "CCSD(T)": 3.57}], "agreement": {"margin": 0.05, "all methods": {"on_each_member's_sign": {"agree": 4, "disagree": 0}, "on_each_pair's_order": {"agree": 5, "disagree": 0, "too_close_to_tell": 1}}, "PBE0-D3(BJ) against ωB97M-V": {"on_each_member's_sign": {"agree": 4, "disagree": 0}, "on_each_pair's_order": {"agree": 6, "disagree": 0}, "mean_difference": 0.118, "mean_absolute_difference_as_percent_of_the_mean_size": 4.3, "mean_absolute_difference_in_changes_between_members_as_percent_of_their_mean_size": 15.2}, "r²SCAN-D4 against ωB97M-V": {"on_each_member's_sign": {"agree": 4, "disagree": 0}, "on_each_pair's_order": {"agree": 5, "disagree": 0, "too_close_to_tell": 1}, "mean_difference": 0.0475, "mean_absolute_difference_as_percent_of_the_mean_size": 3.7, "mean_absolute_difference_in_changes_between_members_as_percent_of_their_mean_size": 24.3}, "B2GP-PLYP-D3(BJ) against ωB97M-V": {"on_each_member's_sign": {"agree": 4, "disagree": 0}, "on_each_pair's_order": {"agree": 6, "disagree": 0}, "mean_difference": 0.105, "mean_absolute_difference_as_percent_of_the_mean_size": 3.8, "mean_absolute_difference_in_changes_between_members_as_percent_of_their_mean_size": 5.4}, "CCSD(T) against ωB97M-V": {"on_each_member's_sign": {"agree": 4, "disagree": 0}, "on_each_pair's_order": {"agree": 6, "disagree": 0}, "mean_difference": 0.0325, "mean_absolute_difference_as_percent_of_the_mean_size": 1.7, "mean_absolute_difference_in_changes_between_members_as_percent_of_their_mean_size": 7.5}}}, {"quantity": "the threshold at 0 K of dissociative ionisation, in eV", "methods_and_checks": ["A threshold is the least energy that an electron has to bring for the parts at rest, with no barrier or resonance calculated, and a negative one means that the step gives out energy. Single points in PySCF, in a triple-zeta basis with diffuse functions (quadruple zeta for CCSD(T)), on ωB97X-D3(BJ) structures, with a shared spin–orbit shift and, unless the value is vertical, zero-point energy. A member may never have been made. Each ion has the lowest form that any start reached. Other isomers weren't searched for, and may lie lower. The check that follows covers only the members that are marked as within it. On 16 measured thresholds of dissociative ionisation (of halomethanes, three hydrides and three carbonyls), ωB97M-V is off by a mean of 0.25 eV (2.1%), which passes the limit of 3% that was set beforehand, as do its trends."], "members": [{"member": "e⁻ + GeEt → Ge⁺ + C2H5 + 2 e⁻", "ωB97M-V": 10.08, "PBE0-D3(BJ)": 10.23, "r²SCAN-D4": 10.25, "B2GP-PLYP-D3(BJ)": 10.14, "CCSD(T)": 10.21}, {"member": "e⁻ + GeMeEt → GeMe⁺ + C2H5 + 2 e⁻", "ωB97M-V": 9.44, "PBE0-D3(BJ)": 9.49, "r²SCAN-D4": 9.46, "B2GP-PLYP-D3(BJ)": 9.5, "CCSD(T)": 9.6}, {"member": "e⁻ + GeMe2Et → GeMe2⁺ + C2H5 + 2 e⁻", "ωB97M-V": 9.67, "PBE0-D3(BJ)": 9.67, "r²SCAN-D4": 9.59, "B2GP-PLYP-D3(BJ)": 9.71, "CCSD(T)": 9.88}, {"member": "e⁻ + GeMe3Et → GeMe3⁺ + C2H5 + 2 e⁻", "ωB97M-V": 9.5, "PBE0-D3(BJ)": 9.42, "r²SCAN-D4": 9.34, "B2GP-PLYP-D3(BJ)": 9.51, "CCSD(T)": 9.67}], "agreement": {"margin": 0.05, "all methods": {"on_each_member's_sign": {"agree": 4, "disagree": 0}, "on_each_pair's_order": {"agree": 5, "disagree": 1}}, "PBE0-D3(BJ) against ωB97M-V": {"on_each_member's_sign": {"agree": 4, "disagree": 0}, "on_each_pair's_order": {"agree": 5, "disagree": 1}, "mean_difference": 0.03, "mean_absolute_difference_as_percent_of_the_mean_size": 0.7, "mean_absolute_difference_in_changes_between_members_as_percent_of_their_mean_size": 35.4}, "r²SCAN-D4 against ωB97M-V": {"on_each_member's_sign": {"agree": 4, "disagree": 0}, "on_each_pair's_order": {"agree": 5, "disagree": 1}, "mean_difference": -0.0125, "mean_absolute_difference_as_percent_of_the_mean_size": 1.1, "mean_absolute_difference_in_changes_between_members_as_percent_of_their_mean_size": 52.2}, "B2GP-PLYP-D3(BJ) against ωB97M-V": {"on_each_member's_sign": {"agree": 4, "disagree": 0}, "on_each_pair's_order": {"agree": 5, "disagree": 0, "too_close_to_tell": 1}, "mean_difference": 0.0425, "mean_absolute_difference_as_percent_of_the_mean_size": 0.4, "mean_absolute_difference_in_changes_between_members_as_percent_of_their_mean_size": 8.1}, "CCSD(T) against ωB97M-V": {"on_each_member's_sign": {"agree": 4, "disagree": 0}, "on_each_pair's_order": {"agree": 6, "disagree": 0}, "mean_difference": 0.168, "mean_absolute_difference_as_percent_of_the_mean_size": 1.7, "mean_absolute_difference_in_changes_between_members_as_percent_of_their_mean_size": 12.0}}}, {"quantity": "the threshold at 0 K of dissociative attachment, with the electron on what remains, in eV", "methods_and_checks": ["A threshold is the least energy that an electron has to bring for the parts at rest, with no barrier or resonance calculated, and a negative one means that the step gives out energy. Single points in PySCF, in a triple-zeta basis with diffuse functions (quadruple zeta for CCSD(T)), on ωB97X-D3(BJ) structures, with a shared spin–orbit shift and, unless the value is vertical, zero-point energy. A member may never have been made. Each ion has the lowest form that any start reached. Other isomers weren't searched for, and may lie lower. Thresholds of attachment aren't checked against measurements."], "members": [{"member": "e⁻ + GeEt → Ge⁻ + C2H5", "ωB97M-V": 1.27, "PBE0-D3(BJ)": 1.09, "r²SCAN-D4": 0.86, "B2GP-PLYP-D3(BJ)": 1.26, "CCSD(T)": 1.14}, {"member": "e⁻ + GeMeEt → GeMe⁻ + C2H5", "ωB97M-V": 1.84, "PBE0-D3(BJ)": 1.63, "r²SCAN-D4": 1.37, "B2GP-PLYP-D3(BJ)": 1.8, "CCSD(T)": 1.77}, {"member": "e⁻ + GeMe2Et → GeMe2⁻ + C2H5", "ωB97M-V": 1.37, "PBE0-D3(BJ)": 1.36, "r²SCAN-D4": 1.18, "B2GP-PLYP-D3(BJ)": 1.41, "CCSD(T)": 1.38}, {"member": "e⁻ + GeMe3Et → GeMe3⁻ + C2H5", "ωB97M-V": 2.05, "PBE0-D3(BJ)": 2.05, "r²SCAN-D4": 1.84, "B2GP-PLYP-D3(BJ)": 2.09, "CCSD(T)": 2.09}], "agreement": {"margin": 0.05, "all methods": {"on_each_member's_sign": {"agree": 4, "disagree": 0}, "on_each_pair's_order": {"agree": 6, "disagree": 0}}, "PBE0-D3(BJ) against ωB97M-V": {"on_each_member's_sign": {"agree": 4, "disagree": 0}, "on_each_pair's_order": {"agree": 6, "disagree": 0}, "mean_difference": -0.1, "mean_absolute_difference_as_percent_of_the_mean_size": 6.1, "mean_absolute_difference_in_changes_between_members_as_percent_of_their_mean_size": 28.5}, "r²SCAN-D4 against ωB97M-V": {"on_each_member's_sign": {"agree": 4, "disagree": 0}, "on_each_pair's_order": {"agree": 6, "disagree": 0}, "mean_difference": -0.32, "mean_absolute_difference_as_percent_of_the_mean_size": 19.6, "mean_absolute_difference_in_changes_between_members_as_percent_of_their_mean_size": 37.0}, "B2GP-PLYP-D3(BJ) against ωB97M-V": {"on_each_member's_sign": {"agree": 4, "disagree": 0}, "on_each_pair's_order": {"agree": 6, "disagree": 0}, "mean_difference": 0.0075, "mean_absolute_difference_as_percent_of_the_mean_size": 2.0, "mean_absolute_difference_in_changes_between_members_as_percent_of_their_mean_size": 10.3}, "CCSD(T) against ωB97M-V": {"on_each_member's_sign": {"agree": 4, "disagree": 0}, "on_each_pair's_order": {"agree": 6, "disagree": 0}, "mean_difference": -0.0375, "mean_absolute_difference_as_percent_of_the_mean_size": 3.8, "mean_absolute_difference_in_changes_between_members_as_percent_of_their_mean_size": 21.0}}}]}